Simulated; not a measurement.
{"formula": "HfZr3P4", "space_group": "Pm-3m", "property": "relaxed structure and formation energy", "method": {"name": "r²SCAN", "program": "dft", "known_error": "On compounds other than oxides and halides in our tests, it missed measured formation enthalpies by 0.06 eV per atom and volumes by 1.6% on average. Its competing phases and elements may have used any of our builds. Put on one zero, their energies agreed within 0.13 meV per atom in nine of ten, but about one magnetic run in fifty ended in another state."}, "notes": ["A learned potential took the relaxation's first steps, and DFT finished it. No distortion of lower symmetry was looked for, except any that an order of spins or orbitals brings, so the crystal may be unstable against one.", "The values with spin–orbit coupling rest on a further run, with no atom moved. All the others leave it out.", "The hull is built from a list of measured and predicted phases of these elements, in the same method. Most of those were relaxed by a learned potential and then loosely by DFT, which in a few left the potential's cell as it was.", "In our tests the cohesive energies of 22 transition metals missed by 0.4 eV per atom on average, and a compound carries its elements' errors in proportion.", "The states at the Fermi level are averaged over about 0.1 eV.", "A label such as P1 counts that element's sites, in the structure's order.", "The formation energy is relative to hcp Hf, ω-Zr (lower in r²SCAN than its usual form) and black P (measured enthalpies usually start from red P or else from white P, which lies higher)."], "structure": {"cell": {"a": 5.274}, "sites": [["Hf", "1a", 0, 0, 0], ["Zr", "3c", 0, 0.5, 0.5], ["P", "1b", 0.5, 0.5, 0.5], ["P", "3d", 0.5, 0, 0]], "relaxed_in": "r²SCAN", "before_relaxation": {"source": "a calculated one from the Alexandria database", "space_group": "Pm-3m", "cell": {"a": 5.28}, "sites": [["Hf", "1a", 0, 0, 0], ["Zr", "3c", 0, 0.5, 0.5], ["P", "1b", 0.5, 0.5, 0.5], ["P", "3d", 0.5, 0, 0]]}}, "values": {"formation_energy_eV_per_atom": -1.472, "energy_above_hull_meV_per_atom": 57, "cohesive_energy_eV_per_atom": 6.09, "band_gap_eV": 0.0, "states_at_fermi_level_per_eV_per_atom": 0.45, "unenhanced_sommerfeld_coefficient_mJ_per_K2_per_mol_of_atoms": 1.05, "density_g_per_cm3": 6.52, "volume_Å3_per_atom": 18.33, "magnetic_order": "none", "formation_energy_with_spin_orbit_eV_per_atom": -1.471, "band_gap_with_spin_orbit_eV": 0.0, "states_at_fermi_level_with_spin_orbit_per_eV_per_atom": 0.45, "dimensions_of_bonding": 3, "is_polar": false, "nearest_neighbours_Å": {"Hf–P": 2.64, "Zr–P": 2.64}, "neighbours": {"Hf": "6 P at 2.64 Å and 12 Zr at 3.73 Å [HfP₆ octahedron]", "Zr": "6 P at 2.64 Å, 4 Hf at 3.73 Å and 8 Zr at 3.73 Å [ZrP₆ octahedron]", "P1": "6 Zr at 2.64 Å", "P2": "2 Hf at 2.64 Å and 4 Zr at 2.64 Å"}, "lowest_mixture_of_other_formulas": [{"formula": "ZrP", "space_group": "P6_3/mmc", "share_of_atoms": 0.5, "formation_energy_eV_per_atom": -1.557, "structure_is_from": "the Materials Project"}, {"formula": "HfZrP2", "space_group": "P6_3mc", "share_of_atoms": 0.5, "formation_energy_eV_per_atom": -1.501, "structure_is_from": "OQMD"}], "energy_above_that_mixture_meV_per_atom": 57}, "notes_on_the_results": {"notes": ["Through its 6 P, Hf shares edges with 12 Zr, and corners with 6 Hf (Hf–P–Hf 180°). Through its 6 P, Zr shares edges with 4 Hf and 8 Zr, and corners with 6 Zr (Zr–P–Zr 180°).", "Another structure of this formula, one from OQMD in space group P3m1, lies 56 meV per atom below the crystal. That structure has a formation energy of −1.528 eV per atom and 18.5 Å³ per atom, and is listed with 8 atoms in its primitive cell. On its own mesh of k-points, that structure's gap is zero in r²SCAN.", "No lower state came from starting with parallel spins."]}, "run_times": {"relaxation_and_ground_state": ["The learned potential PET-MAD, first guess at the structure, which DFT may not use (8 atoms): 13 s on 4 vCPUs (AMD EPYC).", "r²SCAN single point, 5 runs (8 atoms): from 7 s (256 k-points, light settings) to 10 s (256 k-points, spin-polarised, light settings) on 4 vCPUs (Intel Xeon), summing to 42 s.", "r²SCAN relaxation (8 atoms, 256 k-points, 4 steps): 17 s on 4 vCPUs (Intel Xeon).", "r²SCAN single point with band energies (8 atoms, 500 k-points, bands at 78 k-points): 18 s on 4 vCPUs (Intel Xeon).", "r²SCAN single point with density of states (8 atoms, 128 k-points, 1,024-point k-mesh for the density of states): 13 s on 4 vCPUs (Intel Xeon).", "r²SCAN+SOC single point with density of states (8 atoms, 128 k-points, 1,024-point k-mesh for the density of states): 10 s on 16 vCPUs (Intel Xeon).", "Together these used 9.5 vCPU-minutes."]}}